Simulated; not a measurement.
{"formula": "AlTaO4", "space_group": "I4_1md", "property": "point defect", "of": {"defect": "W on Ta's site"}, "method": {"name": "HSE06 supercell at one k-point, with the atoms held where r²SCAN left them after a search in PBEsol, and corrected for its size, with a higher spin's energy counted from its closed shell's by a second code", "program": "VASP 6.6.1, with our DFT code for the band gap and the permittivities, our DFT code for the energy of a higher spin against its closed shell, and pydefect 0.10.1 for the correction", "known_error": "Twenty donors' levels were 0.13 eV from measured ones on average, but the eight deeper than 0.1 eV were 0.3 off and the worst 1.2. None of those checks against measurement had a state whose energy was counted from its closed shell's by a second code, as one is here."}, "notes": ["Charges from +1 to −1 were calculated, in a supercell of 96 atoms whose images lie 10.9 Å apart. There, at one mean-value k-point, away from Γ, VASP relaxed ten defect structures with PBEsol, and then, with r²SCAN, the best at each charge that the defect held. A relaxation stops, often at its first step in the second functional, once it is predicted to gain under 4 meV more in the first or 8 meV in the second, and that gain is counted. One that runs out of steps may have up to 50 meV left. The size correction (after Kumagai and Oba) uses a static permittivity of 18 to 35 by axis.", "Where W has a partly filled d or f shell, its levels are less sure, since its structures and spins come from semilocal functionals, and a hybrid too can misplace such a shell.", "In such a compound of Ta, HSE06's gap may be too wide as well as too narrow, and the levels' depths err with it.", "Spin–orbit coupling is left out, though it is strong in the 5d shell of W, so any level or spin that involves that shell is less sure.", "The remaining notes are on the crystal's structure and ground state.", "In a wide-gap oxide of Ti, V, Nb, Ta, Mo or W, the gap in r²SCAN is typically 0 to 15% below the measured edge of absorption, by our tests."], "values": {"host_band_gap_eV": 4.28, "stable_charges": [1, 0, -1], "transition_levels": [{"charges": "+1/0", "above_valence_band_eV": 2.59, "below_conduction_band_eV": 1.68}, {"charges": "0/-1", "above_valence_band_eV": 3.71, "below_conduction_band_eV": 0.56}]}, "structure": {"cell": {"a": 6.468, "c": 5.914}, "sites": [["Al", "4a", 0, 0, 0], ["Ta", "4a", 0, 0, 0.4895], ["O", "8b", 0, 0.1941, 0.7623], ["O", "8b", 0, 0.1997, 0.2486]], "relaxed_in": "r²SCAN", "starting_structure": "a calculated one from the Alexandria database"}, "ground_state": {"method": "r²SCAN", "program": "our DFT code", "energy_above_hull_meV_per_atom": 42, "magnetic_order": "none"}, "notes_on_the_results": {"notes": ["VASP then ran HSE06 on three of the defect's structures and on the perfect cell, with the atoms held. Those are the states that were stable in r²SCAN or might become so, with any other spin that lay lowest in PBEsol but that neither of the two could hold, and the hybrid hasn't tested any other charge. The valence-band top is the perfect cell's highest level, moved by r²SCAN's step from its k-point to the true top, and the gap of 4.3 eV is HSE06's by our DFT code. These values leave out spin–orbit coupling, which narrows the ground state's gap by 0.03 eV.", "As the Fermi level rises through the gap, the defect's charge goes from +1 to 0, then −1. (+1/0) lies 2.59 eV above the valence-band top and 1.68 eV below the conduction-band bottom. (0/−1) lies 3.71 eV above the valence-band top and 0.56 eV below the conduction-band bottom.", "At a charge of +1, it has 6 O at 1.86 to 1.98 Å, where Ta had 6 O at 1.92 to 2.04 Å. At a charge of 0, with one unpaired electron and 89% of the atoms' spin on one W, it has 6 O at 1.93 to 2.05 Å, where Ta had 6 O at 1.92 to 2.04 Å. At a charge of −1, with two unpaired electrons and 74% of the atoms' spin on one W, it has 6 O at 1.95 to 2.09 Å, where Ta had 6 O at 1.92 to 2.04 Å.", "Where a closed shell's last filled and first empty orbitals lay close in energy and were at least partly localised, our DFT code relaxed it in r²SCAN both without spin and as a triplet. For the charge of −1, where they lay 0.42 eV apart, the triplet was then relaxed in VASP too, and there it lies 0.42 eV lower than the closed shell, and so takes its place. Our DFT code then ran HSE06 on both spins, each held at its own structure in r²SCAN. The higher spin's energy is VASP's for the closed shell plus our DFT code's difference, and its atoms' spins are our DFT code's, by Hirshfeld's partition. In HSE06 the triplet at −1 is 0.51 eV lower than the closed shell, and takes its place. No state with opposed spins and no net moment was sought.", "Each charge's spin was chosen at a k-point that splits degenerate levels, and in PBEsol unless another came close there or a triplet was run as above, so a higher one may be the true one. Only the nearest neighbours are listed, so longer bonds may be left out.", "The remaining notes are on the crystal's structure and ground state.", "The crystal lies 42 meV per atom above another structure of this formula, a measured one (COD 9004254) in space group Pbcn."]}, "run_times": {"this_property": ["Our DFT code, r²SCAN single point (12 atoms, 72 k-points): 15 s on 4 vCPUs (Intel Xeon).", "Our DFT code, HSE06 single point (12 atoms, 45 k-points): 11 s on 16 vCPUs (AMD EPYC).", "Our DFT code, r²SCAN single point with band energies (12 atoms, 192 k-points, bands at 4 k-points): 7 s on 4 vCPUs (Intel Xeon).", "Our DFT code, r²SCAN DFPT Γ-point phonons, permittivity and Born charges with their ground state (12 atoms, 72 k-points, further k-points of its own for the field's response): 22 s on 16 vCPUs (AMD EPYC).", "pydefect, finite-size charge corrections, 15 runs: 2 to 3 s each on 4 vCPUs, summing to 33 s.", "Our DFT code, r²SCAN relaxation of a supercell's atoms, to compare its spins, 2 runs (96 atoms, 1 k-point): 67 s (3 steps) and 5.7 min (spin-polarised, 5 steps) on 4 vCPUs (Intel Xeon).", "Our DFT code, HSE06 single point of a supercell, to compare its spins, 2 runs (96 atoms, 1 k-point): 4.4 min and 8.0 min (spin-polarised) on 4 vCPUs (Intel Xeon).", "Its runs, timed or not, include those on the perfect crystal, and the semilocal search for the defect's structures."]}}